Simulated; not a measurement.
{"material": "A free film of polar orthorhombic (Pca2₁) HfO2 with (010) faces, 3 layers of cations thick, at its crystal's own lattice, bare", "series": ["A free film of polar orthorhombic (Pca2₁) HfO2 with (010) faces, at its crystal's own lattice, bare. What changes is the thickness.", "A free film of HfO2 with faces that come from the fluorite cube's {100}, 3 layers of cations thick, at its crystal's own lattice, bare. What changes is the phase and its face.", "A free film of a compound in the phase polar orthorhombic (Pca2₁) with (010) faces, 3 layers of cations thick, at its crystal's own lattice, bare. What changes is the compound."], "method": "Plane-wave PAW DFT in VASP 6.6.1, with static nuclei and a 600 eV cutoff, on a neutral periodic film of Hf6O12 with 14 Å of vacuum and a dipole correction. It was cut from the crystal's r²SCAN+rVV10 structure (indexed on a cell of 5.225, 5.015 and 5.038 Å at 90.0°, 90.0° and 90.0°), with a face of 5.038 × 5.225 Å at 90.0°. Energies are on a 2×2 k-mesh that is shifted off Γ. Levels are on a 2×2 one with Γ, which can miss a band's edge, and so are HSE06's energies, as differences from r²SCAN+rVV10's. One-shot HSE06 is HSE06's energy and levels on r²SCAN+rVV10's orbitals, without self-consistency. There is no vibrational energy, substrate or electrode. The learned potential PET-MAD, with an electrostatic term of ours, relaxed 323 arrangements of a face on 1 cut between the layers of cations, with the inside held, and then 32 whole films. It also relaxed 18 starts made from the forms that like films take at another thickness or strain, in a smaller cell or in a like compound. This film comes from such a start. With steps from PET-MAD, r²SCAN+rVV10 relaxed 5 structures, and this is the lowest that keeps the phase. The others ended +0.07, +0.07, +0.16 and -2.65 eV from it. No larger cell was searched, and no other phase unless this film or a like one fell into it. Every atom was free, with no symmetry. The other functionals' values are single points on that structure and on its crystal's. By our own marks, a film keeps its phase if at most a twentieth of its middle layers' bonds break, as few are new, and as vectors they lie within 0.35 Å of the crystal's on average. A bond that moves by over 1.2 Å counts as broken.", "known_errors": ["r²SCAN+rVV10's bare surface energies, as means over Wulff shapes, against 17 measured on oxides, nearly all by calorimetry on powders: 28% off on average (our mark is 25%), and 7 are too large in size; the changes between them are 79% off (mark 50%), and 37 of 49 go the right way. This missed our marks. The measurements disagree too: monoclinic ZrO2 has 3.45 J/m² by its heat of solution (Radha et al., 2009), and 1.93 by that of adsorbing water (Drazin and Castro, 2015).", "r²SCAN+rVV10's shifts of the outer atoms, against 18 from diffraction on TiO2, Al2O3, MgO and ZnO: 64% off on average (our mark is 40%), and 12 are too large in size; 16 of 18 have the right sign. This missed our marks.", "The crystals' ionisation energies in HSE06, one-shot or self-consistent, against 9 from photoemission on oxides and GaN: 7% off on average (our mark is 10%), and 3 are too large in size; the changes between them are 71% off (mark 50%), and 24 of 27 go the right way. This missed our marks.", "A search with twice the effort, from another seed, found a lower form, by over 0.02 J/m², in 0 of 40 bare films that keep their phase. The largest gain was 0.00 J/m², or 0% of their mean surface energy.", "The records give the forms so found, but a film with no such start may have missed as much.", "In PBEsol, Quantum ESPRESSO's energies for each area differ from VASP's by 1.1% on average, in 82 of our bare films.", "On average over the 348 of our bare HfO2 films that had both, one-shot HSE06 differs from self-consistent HSE06 by 0.3% in the energy for each area, +0.05 eV (+0.6%) in the ionisation energy and +0.13 eV (+2.5%) in the gap.", "Another code, our DFT code, with its own PAW files, puts the polar, antipolar and tetragonal crystals' r²SCAN+rVV10 energies over the monoclinic's within 2.1 meV per cation of VASP's, and within 3.5%."], "doubts": ["Some of these results are doubtful; see the notes after them."], "thickness_at_the_crystal's_density_nm": 0.75, "r²SCAN+rVV10_phase": "Of the 28 bonds that its middle has as cut, it has broken 0, and it has made 0 new. As vectors they lie 0.25 Å from the crystal's. The coordination there is 6.7. So it keeps its phase. It is only metastable, as another film that was found lies 2.65 eV a cell (441 meV per cation) lower in r²SCAN+rVV10, at the same lattice. Of the 28 bonds that that one's middle has as cut, it has broken 12, and it has made 3 new. As vectors they lie 0.90 Å from the crystal's. The coordination there is 5.7. So it has left its phase, as it was cut. Of the compound's crystals that we calculated, each turned and strained to fit, the nearest to its middle is tetragonal (P4₂/nmc), with the atoms a root-mean-square 0.29 Å off, and the next is cubic P-43m (the rhombohedral R3m phase before any strain), at 0.38 Å. That is no close fit.", "energies": {"about": "The film's energy over that of its crystal, for the area of its two faces, so it's their mean.", "surface_energy_J_per_m2": {"r²SCAN+rVV10": 2.65, "r²SCAN": 2.389, "PBEsol": 2.225, "LDA": 2.471, "one-shot HSE06": 2.223, "HSE06": 2.214, "spread_as_percent_of_the_main_value": 16}, "the_compound's_usual_phase": "monoclinic (P2₁/c)", "the_film's_energy_over_that_phase's_crystal_meV_per_cation": {"r²SCAN+rVV10": 1496.1, "r²SCAN": 1370.2, "PBEsol": 1278.3, "LDA": 1401.7, "one-shot HSE06": 1289.0, "HSE06": 1284.7}, "its_own_crystal's_part_of_that_meV_per_cation": {"r²SCAN+rVV10": 44.8, "r²SCAN": 61.7, "PBEsol": 60.0, "LDA": 48.6, "one-shot HSE06": 71.9, "HSE06": 72.4}}, "r²SCAN+rVV10_stress": {"about": "The film's stress beyond its crystal's, as the mean of its two faces. It's positive where a face would shrink, and x is along the cell's first axis.", "surface_stress_N_per_m": {"xx": -0.78, "yy": -0.94, "xy": 0.44}}, "r²SCAN+rVV10_polarisation": {"cations'_mean_shift_against_the_anions_along_x_y_and_the_normal_A": {"in_the_crystal": [-0.287, 0.0, 0.0], "in_the_film's_middle": [-0.29, 0.039, -0.019]}, "about_that_shift": "The film's is the crystal's, plus the mean change in each middle cation's offset from the centre of the 8 anions that are its nearest in the unstrained crystal. ", "that_shift_in_the_middle_along_the_crystal's_as_percent_of_it": 101}, "levels_eV": {"the_top's_vacuum_over_the_bottom's": {"r²SCAN+rVV10": 0.24, "r²SCAN": 0.24, "PBEsol": 0.22, "LDA": 0.21, "HSE06": 0.24}, "about_the_edges": "Against the vacuum beside each face. The film's own edges are its last filled and first empty levels, wherever in the film they lie. The crystal's edges are those of the bulk, placed by the mean potential at the middle layers' cations, so they leave out surface states and confinement.", "the_film's_own_edges": {"r²SCAN+rVV10": {"top": {"ionisation_energy": 7.29, "electron_affinity": 3.46}, "bottom": {"ionisation_energy": 7.06, "electron_affinity": 3.23}, "gap": 3.83}, "one-shot HSE06": {"top": {"ionisation_energy": 8.05, "electron_affinity": 3.13}, "bottom": {"ionisation_energy": 7.82, "electron_affinity": 2.9}, "gap": 4.92}, "HSE06": {"top": {"ionisation_energy": 8.02, "electron_affinity": 3.21}, "bottom": {"ionisation_energy": 7.78, "electron_affinity": 2.97}, "gap": 4.82}}, "the_crystal's_edges": {"r²SCAN+rVV10": {"top": {"ionisation_energy": 7.96, "electron_affinity": 2.96}, "bottom": {"ionisation_energy": 7.73, "electron_affinity": 2.72}, "gap": 5.01}, "one-shot HSE06": {"top": {"ionisation_energy": 8.72, "electron_affinity": 2.45}, "bottom": {"ionisation_energy": 8.49, "electron_affinity": 2.21}, "gap": 6.27}, "HSE06": {"top": {"ionisation_energy": 8.72, "electron_affinity": 2.54}, "bottom": {"ionisation_energy": 8.48, "electron_affinity": 2.3}, "gap": 6.18}}}, "r²SCAN+rVV10_structure": {"about": "Coordinations are Hoppe's effective ones, with their weighted bond lengths. An anion's charge is Bader's, with its hydrogens'. A face's anions are those down to 1.2 Å under its outer layer of cations.", "space_group_within_0.05_A": "P1", "its_cut_leaves_two_like_faces": false, "the_crystal": {"coordination": 6.8, "bond_A": 2.131, "bader_charge_e": 2.66, "anions": ["4 O on 3 cations at 2.10 Å, -1.32 e", "4 O on 4 cations at 2.17 Å, -1.34 e"]}, "layers_of_cations_from_the_top": {"coordination": [4.4, 6.7, 5.3], "bond_A": [2.006, 2.124, 2.071], "bader_charge_e": [2.55, 2.64, 2.57]}, "spacings_between_them_A": [2.659, 2.28], "their_changes_from_the_crystal's_percent": [-1.0, -2.1], "each_face's_anions_and_any_foreign_ones_inside": {"top": ["2 O on 2 cations at 1.95 Å, -1.22 e", "2 O on 3 cations at 2.10 Å, -1.31 e"], "bottom": ["2 O on 2 cations at 1.98 Å, -1.23 e", "2 O on 4 cations at 2.22 Å, -1.36 e"]}, "cell_A": [[5.038, 0.0, 0.0], [0.0, 5.225, 0.0], [0.0, 0.0, 21.2]], "fractional_positions": {"O": "0.9900 0.2108 0.6691; 0.1007 0.7083 0.6517; 0.6011 0.1222 0.5809; 0.1039 0.3396 0.5565; 0.5806 0.6380 0.5395; 0.0817 0.8542 0.5308; 0.4928 0.2479 0.4497; 0.9867 0.2462 0.4448; 0.4785 0.7749 0.4215; 0.9716 0.7272 0.4171; 0.3807 0.3539 0.3370; 0.8875 0.1508 0.3309", "Hf": "0.8423 0.4728 0.6145; 0.2244 0.0222 0.6113; 0.7205 0.9580 0.4935; 0.2385 0.5447 0.4814; 0.7210 0.4290 0.3799; 0.2096 0.0599 0.3799"}}, "notes_on_the_results": {"doubts": ["Any faces with which it leaves its phase are passed over, so its faces needn't be those that it has at other thicknesses.", "No barrier towards the lower film was calculated, so this one may only rest on a shoulder on the way there."]}, "run_times": ["a crystal's r²SCAN+rVV10 relaxation in VASP, with steps from PET-MAD, 6 runs (12 atoms): 264 to 519 s each on 8 vCPUs (AMD EPYC).", "a search of the faces with the learned potential PET-MAD, 2 runs (18 atoms): 189 to 461 s each on 16 vCPUs (AMD EPYC, Intel Xeon).", "a film's r²SCAN+rVV10 relaxation in VASP, with steps from PET-MAD, 5 runs (18 atoms): 210 to 438 s each on 8 vCPUs (AMD EPYC, Intel Xeon).", "relaxations with the learned potential PET-MAD, 3 runs (18 atoms): 32 to 58 s each on 8 vCPUs (AMD EPYC, Intel Xeon).", "a film's single points in VASP, in r²SCAN+rVV10, r²SCAN, PBEsol and the LDA, with Bader's charges by critic2 (18 atoms): 287 s on 8 vCPUs (Intel Xeon).", "a film's one-shot HSE06 single point in VASP, after one in r²SCAN+rVV10 (18 atoms): 126 s on 16 vCPUs (AMD EPYC).", "a film's HSE06 single point in VASP, after one in r²SCAN+rVV10 (18 atoms): 528 s on 16 vCPUs (AMD EPYC).", "a crystal's single points in VASP, in r²SCAN+rVV10, r²SCAN, PBEsol and the LDA, with Bader's charges by critic2, 2 runs (12 atoms): 212 to 257 s each on 8 vCPUs (AMD EPYC).", "a crystal's one-shot HSE06 single point in VASP, after one in r²SCAN+rVV10, 3 runs (12 atoms): 124 to 157 s each on 8 vCPUs (AMD EPYC).", "a crystal's HSE06 single point in VASP, after one in r²SCAN+rVV10 (12 atoms): 361 s on 16 vCPUs (AMD EPYC).", "a crystal's HSE06 single point in VASP, after one in r²SCAN+rVV10, 2 runs (12 atoms): 583 to 599 s each on 32 vCPUs (AMD EPYC).", "a crystal's r²SCAN+rVV10 relaxation in VASP, with steps from PET-MAD, 3 runs (12 to 24 atoms): 415 to 482 s each on 16 vCPUs (AMD EPYC).", "a crystal's single points in VASP, in r²SCAN+rVV10, r²SCAN, PBEsol and the LDA, with Bader's charges by critic2 (12 atoms): 176 s on 16 vCPUs (AMD EPYC)."]}